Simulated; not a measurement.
{"material": "amorphous SiO₂/largely crystalline HfO₂ with an oxide layer of 75% Rb and 25% Ga", "family": "dipole layers between amorphous silica and largely crystalline hafnia", "design": {"dopant": "Ga", "codopant": "Rb", "share": 75}, "added_cations_1e14_per_cm2": {"Ga": 1.81, "Rb": 5.44}, "method": "Learned potentials made this structure. NEP89 quenched the two films, and PET-MAD relaxed them, and then, with every mass set to 25 u, melted the middle of the stack at 5000 K, held it at 3200 K for 4.5 ps, cooled it to 1400 K in 9 ps and then to 100 K, and relaxed it. r²SCAN at 500 eV (PAW, Γ point, dipole correction) then relaxed it for up to 12 steps, towards 0.12 eV/Å. Atoms tagged 0 stayed where the potentials put them, and those tagged 2 moved as one body. The undoped stacks' and crystalline oxides' values were calculated beforehand in the DFT code, with the same PAW files. A threshold shift is the vacuum step of a blank, which is the same stack with a layer of HfO₂, less this stack's.", "check_against_measurements": "This method missed its check: for six elements, differences between mean shifts were 0.32 V off, where 0.25 was allowed and predicting no change gives 0.44. That supports a large change's direction, and not its size. The other quantities are unchecked. No measured shift was compared for Ga. No measured shift was compared for Rb.", "limits": "There is no silicon channel, gate metal or fixed charge, and the layer was put at the interface by hand. The potentials have no explicit long-range electrostatics. PET-MAD's energies favour large dipoles more than r²SCAN's do, so it probably exaggerates differences between layers. The slab's free faces can set its gap. The melt's height is fixed by an assumed volume for each oxide, which the added thickness mostly repeats.", "note": "This is one small glass. Its step scatters from glass to glass by 0.6 to 1.2 V, depending on the layer, so only the mean of many is a prediction. A state's shares are as the DFT code divides it among the atoms, and another division would give other shares.", "zero_of_the_shifts": "The blank only adds HfO₂ to HfO₂, which should shift nothing, yet its vacuum step lies 0.26 ± 0.05 V from that of the stack with no layer, for an unknown cause. So the zero of these shifts is unsure by about that much, and those from the blank were mostly more negative than the measured ones.", "threshold_shift_of_all_cells_V": {"mean": -1.394, "standard_error": 0.114, "cells": 125, "mean_from_the_stack_with_no_layer": -1.127}, "r2SCAN": {"vacuum_step_hafnia_less_silica_eV": 1.05, "slab_gap_eV": 2.287, "highest_filled_state_shares": {"Si": 0.0, "O": 0.96, "Hf": 0.03, "Ga": 0.01, "Rb": 0.0}, "lowest_empty_state_shares": {"Si": 0.41, "O": 0.58, "Hf": 0.0, "Ga": 0.0, "Rb": 0.01}, "threshold_shift_V": -2.982, "largest_force_left_eV_per_angstrom": 1.274, "dopants": {"Ga": {"effective_coordination_number": 4.4, "oxygen_bond_angstrom": 1.896, "share_of_its_oxygens_on_Si": 0.0, "share_of_its_oxygens_on_Hf": 1.0}, "Rb": {"effective_coordination_number": 5.34, "oxygen_bond_angstrom": 2.909, "share_of_its_oxygens_on_Si": 0.65, "share_of_its_oxygens_on_Hf": 0.46}}, "Si_O_Si_bridges": 43, "oxygens_on_one_Si": 9, "O_O_bonds": 0}, "structure_from_the_learned_potentials": {"cell_angstrom": [10.5, 10.5, 29.0], "elements": "Si O O O O Si Si O O O Si O Si O O Si Si O Si Si O O O O O O O Si O O Si O O O O O O O Si O Si Si O O Si O Si O O O O Si O O O O Si O O O Si O O Si O O Si O O Si Si Si O Hf Hf O O O O O O O O Hf O Hf O O O O O Hf O Hf O Hf O O O O O Hf Hf O O Hf Hf O O O O O Hf Hf O O O O Hf Hf O O O O Hf Hf O O O O Hf Hf O O Hf Hf O Hf Hf O O O Hf O Ga O Rb Rb O O Rb O Ga O Rb O Rb Rb", "tags": "00000101101101110010101010110010110000110110010101101101111000011010010022122212111111222121212112212111221211122211112212211211122222211221221111111111111111", "positions_angstrom": [[2.89, 8.423, 5.705], [7.888, 6.806, 6.053], [8.286, 2.009, 7.031], [9.665, 8.575, 5.557], [4.387, 8.602, 5.129], [6.875, 7.631, 17.114], [6.776, 9.222, 8.586], [4.208, 3.951, 9.346], [10.186, 5.301, 12.531], [8.072, 8.752, 7.722], [9.704, 9.945, 12.137], [10.497, 6.278, 10.149], [1.938, 3.24, 6.772], [7.728, 0.181, 9.087], [7.664, 6.724, 12.409], [8.929, 6.008, 9.805], [1.843, 8.073, 8.246], [3.144, 2.26, 6.292], [7.202, 8.047, 11.422], [1.388, 6.0, 6.246], [5.7, 2.159, 10.533], [4.971, 0.527, 5.539], [4.273, 9.522, 14.406], [1.742, 9.541, 5.347], [8.39, 4.809, 10.767], [8.966, 5.626, 8.241], [7.989, 7.278, 10.041], [8.462, 5.251, 12.393], [0.643, 9.047, 7.704], [0.4, 2.81, 6.467], [9.179, 0.627, 9.492], [2.182, 4.626, 6.009], [3.168, 8.914, 12.109], [7.899, 4.34, 13.521], [7.006, 9.18, 5.294], [5.868, 2.868, 5.984], [1.496, 6.551, 7.778], [10.315, 5.756, 5.949], [1.896, 8.267, 11.416], [6.178, 8.691, 9.952], [8.16, 8.385, 6.128], [4.46, 1.972, 11.653], [8.274, 7.142, 16.485], [10.125, 0.452, 6.077], [8.85, 5.644, 6.617], [3.058, 2.096, 10.642], [0.329, 9.528, 6.167], [2.174, 8.246, 9.783], [4.987, 1.571, 8.043], [9.768, 0.64, 10.921], [1.85, 6.721, 11.925], [9.874, 1.693, 7.049], [0.492, 9.002, 11.699], [4.706, 0.448, 12.184], [2.157, 7.042, 5.269], [5.822, 8.464, 12.388], [4.556, 9.441, 12.809], [1.746, 4.376, 10.821], [8.298, 9.217, 11.763], [5.635, 9.435, 7.459], [4.702, 1.822, 6.45], [6.578, 3.609, 8.345], [3.113, 8.473, 7.322], [0.807, 5.609, 11.388], [5.341, 7.848, 16.691], [1.97, 3.516, 8.356], [2.677, 3.472, 9.844], [10.328, 1.296, 8.533], [8.047, 4.34, 6.153], [5.373, 2.789, 9.11], [7.188, 3.207, 6.875], [5.518, 9.542, 5.846], [3.5, 2.07, 22.043], [10.499, 0.6, 23.436], [4.591, 7.026, 18.649], [6.995, 2.069, 22.048], [5.244, 4.557, 23.813], [5.25, 6.998, 23.864], [7.109, 0.907, 18.112], [5.251, 9.806, 23.809], [1.976, 3.29, 16.166], [10.372, 3.298, 18.128], [8.752, 8.614, 20.214], [3.569, 10.045, 19.683], [5.102, 2.668, 16.382], [10.433, 4.611, 19.668], [10.496, 4.597, 21.856], [10.494, 7.321, 22.051], [0.004, 9.848, 21.852], [5.259, 8.584, 20.031], [1.752, 9.804, 23.807], [3.419, 9.444, 16.316], [3.497, 4.598, 21.857], [3.513, 4.452, 19.695], [10.497, 2.072, 22.05], [6.884, 4.819, 19.719], [5.308, 0.664, 20.006], [3.498, 7.318, 22.053], [8.745, 4.557, 23.812], [0.166, 6.115, 18.268], [7.002, 7.317, 22.045], [1.518, 1.835, 17.617], [9.007, 7.367, 18.626], [2.667, 6.288, 19.218], [1.752, 1.745, 23.86], [3.5, 0.599, 23.434], [5.39, 2.0, 18.289], [8.743, 7.001, 23.871], [0.105, 8.613, 18.314], [7.462, 8.863, 18.028], [8.768, 0.642, 20.066], [3.504, 9.843, 21.853], [6.998, 5.851, 23.44], [8.746, 3.187, 22.338], [5.289, 3.329, 20.098], [3.265, 8.579, 18.29], [4.273, 5.151, 17.676], [1.676, 3.724, 20.241], [6.996, 0.602, 23.439], [8.747, 8.437, 22.336], [4.293, 0.235, 17.747], [1.745, 4.553, 23.812], [8.751, 9.81, 23.804], [8.714, 5.829, 19.882], [8.718, 2.067, 18.647], [1.747, 8.434, 22.336], [1.755, 8.868, 20.317], [1.862, 0.729, 19.38], [7.127, 3.445, 18.263], [5.245, 1.75, 23.866], [5.246, 3.189, 22.338], [5.25, 8.435, 22.337], [1.741, 6.996, 23.865], [6.998, 9.847, 21.855], [10.493, 5.849, 23.441], [7.007, 10.026, 19.705], [8.8, 3.37, 20.236], [1.748, 3.187, 22.336], [3.494, 5.849, 23.443], [5.119, 5.8, 20.144], [8.745, 1.75, 23.865], [6.999, 4.595, 21.857], [0.153, 10.07, 19.717], [10.219, 0.813, 17.945], [1.619, 7.424, 18.055], [2.024, 0.393, 16.297], [10.051, 9.402, 15.764], [5.194, 6.366, 8.494], [3.312, 2.781, 18.418], [2.087, 7.902, 16.284], [10.07, 4.999, 15.6], [9.844, 0.174, 13.492], [3.663, 3.717, 16.678], [6.724, 6.498, 18.353], [6.766, 1.944, 14.301], [4.399, 3.033, 12.792], [1.833, 1.751, 13.754], [5.326, 5.628, 13.899]]}, "structure_after_r2SCAN": {"cell_angstrom": [10.5, 10.5, 29.0], "elements": "Si O O O O Si Si O O O Si O Si O O Si Si O Si Si O O O O O O O Si O O Si O O O O O O O Si O Si Si O O Si O Si O O O O Si O O O O Si O O O Si O O Si O O Si O O Si Si Si O Hf Hf O O O O O O O O Hf O Hf O O O O O Hf O Hf O Hf O O O O O Hf Hf O O Hf Hf O O O O O Hf Hf O O O O Hf Hf O O O O Hf Hf O O O O Hf Hf O O Hf Hf O Hf Hf O O O Hf O Ga O Rb Rb O O Rb O Ga O Rb O Rb Rb", "tags": "00000101101101110010101010110010110000110110010101101101111000011010010022122212111111222121212112212111221211122211112212211211122222211221221111111111111111", "positions_angstrom": [[2.89, 8.423, 5.705], [7.888, 6.806, 6.053], [8.286, 2.009, 7.031], [9.665, 8.575, 5.557], [4.387, 8.602, 5.129], [7.405, 6.94, 16.792], [6.776, 9.222, 8.586], [4.249, 3.871, 9.368], [10.424, 4.946, 12.516], [8.072, 8.752, 7.722], [10.045, 9.748, 12.245], [10.553, 6.124, 10.187], [1.938, 3.24, 6.772], [7.783, 0.179, 9.112], [8.015, 6.237, 12.676], [8.987, 5.839, 9.831], [1.843, 8.073, 8.246], [3.144, 2.26, 6.292], [7.666, 7.611, 11.854], [1.388, 6.0, 6.246], [5.84, 2.06, 10.472], [4.971, 0.527, 5.539], [4.621, 9.212, 14.2], [1.742, 9.541, 5.347], [8.564, 4.548, 10.736], [8.966, 5.626, 8.241], [8.005, 7.049, 10.278], [8.748, 4.757, 12.404], [0.643, 9.047, 7.704], [0.4, 2.81, 6.467], [9.277, 0.456, 9.454], [2.182, 4.626, 6.009], [3.643, 8.418, 11.87], [8.224, 3.666, 13.367], [7.006, 9.18, 5.294], [5.868, 2.868, 5.984], [1.496, 6.551, 7.778], [10.315, 5.756, 5.949], [2.147, 8.052, 11.435], [6.152, 8.674, 9.867], [8.16, 8.385, 6.128], [4.622, 1.706, 11.547], [8.799, 6.458, 16.148], [10.125, 0.452, 6.077], [8.85, 5.644, 6.617], [3.195, 1.886, 10.529], [0.329, 9.528, 6.167], [2.126, 8.196, 9.797], [4.987, 1.571, 8.043], [10.005, 0.069, 10.766], [2.021, 6.482, 11.822], [9.874, 1.693, 7.049], [0.945, 8.889, 12.078], [4.926, 0.139, 11.962], [2.157, 7.042, 5.269], [6.229, 8.133, 12.384], [4.915, 9.141, 12.636], [1.845, 4.146, 10.806], [8.756, 8.755, 12.14], [5.635, 9.435, 7.459], [4.702, 1.822, 6.45], [6.578, 3.609, 8.345], [3.113, 8.473, 7.322], [0.939, 5.383, 11.338], [5.881, 7.129, 16.33], [1.97, 3.516, 8.356], [2.764, 3.291, 9.793], [10.328, 1.296, 8.533], [8.047, 4.34, 6.153], [5.427, 2.75, 9.097], [7.188, 3.207, 6.875], [5.518, 9.542, 5.846], [3.99, 1.35, 21.735], [10.989, -0.12, 23.128], [5.104, 6.323, 18.303], [7.485, 1.35, 21.74], [5.734, 3.837, 23.505], [5.74, 6.278, 23.556], [7.572, 0.199, 17.806], [5.741, 9.087, 23.501], [2.407, 2.633, 15.963], [10.827, 2.596, 17.839], [9.258, 7.91, 19.899], [4.047, 9.336, 19.402], [5.56, 1.988, 16.086], [10.905, 3.902, 19.389], [10.986, 3.878, 21.548], [10.984, 6.601, 21.743], [0.495, 9.129, 21.544], [5.755, 7.883, 19.708], [2.242, 9.084, 23.499], [3.785, 8.878, 16.076], [3.987, 3.878, 21.549], [4.0, 3.776, 19.418], [10.987, 1.352, 21.742], [7.383, 4.12, 19.422], [5.788, -0.032, 19.703], [3.988, 6.599, 21.745], [9.235, 3.837, 23.503], [0.674, 5.419, 18.015], [7.492, 6.597, 21.736], [1.949, 1.187, 17.424], [9.499, 6.659, 18.335], [3.186, 5.589, 18.882], [2.242, 1.026, 23.551], [3.99, -0.12, 23.126], [5.878, 1.321, 18.018], [9.234, 6.282, 23.563], [0.577, 7.919, 17.986], [7.963, 8.168, 17.719], [9.222, -0.06, 19.789], [3.994, 9.124, 21.544], [7.488, 5.131, 23.132], [9.236, 2.467, 22.03], [5.785, 2.64, 19.785], [3.768, 7.882, 17.969], [4.786, 4.478, 17.306], [2.16, 3.026, 19.915], [7.487, -0.118, 23.13], [9.237, 7.717, 22.028], [4.716, -0.419, 17.47], [2.235, 3.834, 23.504], [9.242, 9.09, 23.496], [9.198, 5.13, 19.585], [9.176, 1.346, 18.371], [2.237, 7.715, 22.027], [2.237, 8.131, 19.982], [2.335, 0.026, 19.125], [7.613, 2.752, 17.954], [5.735, 1.03, 23.558], [5.737, 2.469, 22.03], [5.741, 7.715, 22.029], [2.231, 6.276, 23.557], [7.488, 9.127, 21.547], [10.983, 5.13, 23.133], [7.474, 9.315, 19.411], [9.273, 2.671, 19.932], [2.238, 2.468, 22.028], [3.985, 5.129, 23.135], [5.619, 5.112, 19.812], [9.236, 1.03, 23.557], [7.489, 3.875, 21.548], [0.614, 9.354, 19.429], [10.683, 0.102, 17.692], [2.109, 6.754, 17.784], [2.388, -0.235, 16.051], [10.48, 8.78, 15.484], [4.846, 6.437, 10.13], [3.808, 2.096, 18.16], [2.508, 7.282, 15.988], [10.584, 4.277, 15.444], [10.09, 0.208, 13.454], [4.107, 3.002, 16.435], [7.245, 5.791, 18.015], [7.201, 1.216, 14.11], [4.54, 2.679, 12.752], [2.196, 1.223, 13.668], [5.881, 4.78, 14.411]]}, "run_times": ["melt and quench of 2 cells with the learned potential PET-MAD, 64 runs (158 atoms): 2,617 to 5,335 s each on 4 vCPUs (AMD EPYC, Intel Xeon).", "r²SCAN relaxation, 125 runs (158 atoms): 124 to 1,173 s each on 16 vCPUs (AMD EPYC, Intel Xeon).", "HSE06 single point, 4 runs (158 atoms): 615 to 832 s each on 16 vCPUs (Intel Xeon)."]}